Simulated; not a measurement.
{"formula": "La3Te4", "space_group": "I-43d", "property": "relaxed structure and ground state", "method": {"name": "LAK", "program": "VASP 6.6.1", "in_general": "The crystal is relaxed with density functional theory in VASP, a plane-wave PAW code, using LAK, a meta-GGA functional, with spin. DFT starts from a learned potential's guess (PET-MAD or PET-OMat) where that lies near the starting structure, and from the starting structure too where the guess goes far. A few collinear magnetic orders are tried wherever a moment survives, and the relaxation keeps the starting symmetry unless such an order lowers it. All this is at 0 K, for perfectly ordered crystals, without zero-point energy, spin–orbit coupling, a Hubbard U or long-range dispersion forces. VASP gives the energies, forces and stresses, and our own optimiser moves the atoms and the cell, with the stress corrected for the finite cutoff."}, "structure": {"cell": {"a": 9.898}, "sites": [["La", "12a", 0.375, 0, 0.25], ["Te", "16c", 0.0731, 0.0731, 0.0731]], "relaxed_in": "LAK", "starting_structure": "a measured one from the Crystallography Open Database", "before_relaxation": {"space_group": "I-43d", "cell": {"a": 9.619}, "sites": [["La", "12a", 0.375, 0, 0.25], ["Te", "16c", 0.083, 0.083, 0.083]]}}, "values": {"volume_Å3_per_atom": 34.63, "density_g_per_cm3": 6.35, "formation_energy_eV_per_atom": -1.661, "band_gap_eV": 0.0, "magnetic_order": "none"}, "measured": ["Measured at an unlisted temperature: a = 9.619 Å (Inorganic Materials (USSR) 1, 943, 1965; COD 1537887). The relaxed volume is 9.0% larger. In the measured cell, the relaxed fractional coordinates put every atom within 0.17 Å of its measured place."], "notes_on_the_results": {"notes": ["Relaxed La₃Te₄: space group I-43d, 14 atoms in the primitive cell, 34.63 Å³ per atom, 6.35 g/cm³", "Neighbours: La has 8 Te (4 at 3.32 and 4 at 3.54 Å). Te has 6 La (3 at 3.32 and 3 at 3.54 Å).", "DFT ends in this structure both from the starting structure and from a learned potential's guess.", "Formation energy: −1.661 eV per atom, from double hcp La (space group P6_3/mmc, antiferromagnetic in LAK, unlike the real metal) and trigonal Te (space group P3_121).", "Magnetism: no moments.", "This is the lowest state found from two collinear starts. On the structure relaxed from parallel spins, rougher runs with fewer k-points give the states these energies in meV per La: parallel, −3.3; no moments, 0. With the full k-points, and relaxed only where that promised a gain, none of them keeps its moments.", "Band gap (LAK): none, so it is a metal. The density of states at the Fermi level, averaged over about 0.1 eV, is 0.97 per eV per atom."]}, "run_times": {"this_calculation": ["VASP, LAK single point, 5 runs (14 atoms): from 4.1 min (3×3×3 k-mesh, spin-polarised, light settings) to 10 min (5×5×5 k-mesh) on 4 vCPUs, summing to 32 min.", "VASP, LAK single point, 2 runs (14 atoms, 5×5×5 k-mesh, spin-polarised): 2.8 to 9.5 min each on 16 vCPUs (AMD EPYC).", "The learned potential PET-OMat, finite-difference Hessian to precondition DFT's relaxation, 2 runs (14 atoms): 9 s each on 4 vCPUs (Intel Xeon).", "VASP, LAK relaxation (14 atoms, 4×4×4 k-mesh, 4 steps): 7.0 min on 16 vCPUs (Intel Xeon).", "VASP, LAK relaxation (14 atoms, 3×3×3 k-mesh, 5 steps): 16 min on 4 vCPUs (AMD EPYC).", "VASP, LAK single point with band energies (14 atoms, 5×5×5 k-mesh, bands at 19 k-points): 5.5 min on 16 vCPUs (Intel Xeon).", "Together these used 9.8 vCPU-hours."]}}